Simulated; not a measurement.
{"formula": "LaZrIn6", "space_group": "P4/mmm", "property": "Bader charges", "method": {"name": "r²SCAN, with Bader's analysis of the density", "program": "our DFT code", "known_error": "In our tests on over 100 crystals, our DFT code's and VASP's mean charges of an element differed by 0.01 e in the median, and by about 0.3 e at most, in perchlorates, where our DFT code's match a calculation with all the electrons."}, "notes": ["A Bader charge is not an oxidation state: in a salt it's usually smaller, and in an alloy it also counts how the atoms share the space.", "Our own script averages the atoms' charges, and gives any maximum of the density on a bond between two like atoms of a non-metal or metalloid to those atoms.", "Electrons between the atoms, as in an electride, count as an atom's unless the density has a maximum there."], "structure": {"cell": {"a": 4.639, "c": 9.158}, "sites": [["La", "1a", 0, 0, 0], ["Zr", "1b", 0, 0, 0.5], ["In", "1c", 0.5, 0.5, 0], ["In", "1d", 0.5, 0.5, 0.5], ["In", "4i", 0, 0.5, 0.2633]], "relaxed_in": "r²SCAN", "starting_structure": "a calculated one from the Alexandria database"}, "values": {"mean_charges_e": {"La": 1.21, "Zr": 1.13, "In": -0.39}, "mean_basin_volumes_Å3": {"La": 23.1, "Zr": 18.6, "In": 25.9}}, "ground_state": {"method": "r²SCAN", "program": "our DFT code", "energy_above_hull_meV_per_atom": 22, "magnetic_order": "none"}, "run_times": {"this_property": ["Our DFT code, r²SCAN single point with Bader charges (8 atoms, 432 k-points): 20 s on 4 vCPUs (AMD EPYC)."]}}